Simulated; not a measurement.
{"formula": "Sc6PtGe2Se3", "space_group": "C2/m", "property": "electric field gradients and quadrupole couplings", "method": {"name": "r²SCAN", "program": "dft", "known_error": "In our tests on 74 crystals, none a known magnet or with a U, 83 quadrupole couplings lay typically 10% from the measured ones, but small ones can be far off, and in four salts with nearly degenerate d orbitals Fe's Mössbauer splittings were mostly 1.6 to 3 times too large."}, "notes": ["The gradients are for atoms at rest. Vzz is the tensor's principal value of largest size. A coupling is the size of eQVzz/h, for the isotope's tabulated quadrupole moment Q (Stone, IAEA, INDC(NDS)-0833, 2021). A site's number counts its element's sites in the structure's order.", "Spin–orbit coupling is left out, which can move the gradients at and beside Pt. In our tests it moved some heavy elements' by next to nothing, and Bi's in Bi₂Se₃ by over half.", "The gradients are those of the magnetic state, whose order, uneven filling of the orbitals or slight distortion can give a site a gradient or an asymmetry that the structure's symmetry forbids. Where it makes a site's atoms differ, the largest is given. An NQR line leaves out the hyperfine field of that order, which would split it."], "caution": "Some of these results are doubtful; see the notes after them.", "values": {"sites": {"Sc1": {"Vzz_1e21_V_per_m2": 0.72, "asymmetry": 0.1, "Vzz_axis": "along its bonds to Pt and Se", "isotope": "45Sc", "quadrupole_coupling_size_MHz": 3.81, "highest_NQR_line_MHz": 0.817}, "Sc2": {"Vzz_1e21_V_per_m2": 0.38, "asymmetry": 0.38, "Vzz_axis": "at 78° to its shortest bond (to Ge)", "isotope": "45Sc", "quadrupole_coupling_size_MHz": 2.01, "highest_NQR_line_MHz": 0.424}, "Sc3": {"Vzz_1e21_V_per_m2": -0.81, "asymmetry": 0.26, "Vzz_axis": "along a", "isotope": "45Sc", "quadrupole_coupling_size_MHz": 4.3, "highest_NQR_line_MHz": 0.915}, "Pt": {"Vzz_1e21_V_per_m2": null}, "Ge": {"Vzz_1e21_V_per_m2": 2.31, "asymmetry": 0.62, "isotope": "73Ge", "quadrupole_coupling_size_MHz": 10.9, "highest_NQR_line_MHz": 1.77}, "Se1": {"Vzz_1e21_V_per_m2": 0.56, "asymmetry": 0.33}, "Se2": {"Vzz_1e21_V_per_m2": -0.31, "asymmetry": 0.18}}}, "structure": {"cell": {"a": 17.115, "b": 3.852, "c": 7.849, "beta": 105.55}, "sites": [["Sc", "4i", 0.1641, 0, 0.0887], ["Sc", "4i", 0.1702, 0, 0.5735], ["Sc", "4i", 0.4988, 0, 0.7578], ["Pt", "2a", 0, 0, 0], ["Ge", "4i", 0.3351, 0, 0.6703], ["Se", "2c", 0, 0, 0.5], ["Se", "4i", 0.332, 0, 0.169]], "relaxed_in": "r²SCAN", "starting_structure": "a calculated one from the Alexandria database"}, "ground_state": {"method": "r²SCAN", "program": "dft", "energy_above_hull_meV_per_atom": 88, "magnetic_order": "ferromagnetic", "kind_of_order_is_decided_in_this_method": false}, "notes_on_the_results": {"notes": ["In 10²¹ V/m², Vzz comes out as −20.0 (asymmetry 0.49) at Pt. That isn't given as a value, since it's what is left of large parts that cancel, on which our codes have disagreed.", "At Ge, Se1 and Se2, a coarser mesh of k-points may change the gradient by up to a quarter, or by 0.04 × 10²¹ V/m² where it is small.", "The remaining notes are on the crystal's structure and ground state.", "The magnetic order is undecided, since the lowest states are too close to rank with confidence. DFT often gives a metal weak moments that the real one lacks, so this one's may not be real.", "The moments vanish in a run with spin–orbit coupling, so the magnetic order that is given may exist only without it."]}, "run_times": {"this_property": ["r²SCAN single point with electric field gradients, 2 runs (12 atoms, spin-polarised): 63 s (405 k-points) and 2.1 min (864 k-points) on 16 vCPUs (Intel Xeon)."]}}